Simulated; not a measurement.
{"formula": "Zr3VSe6", "space_group": "R-3", "property": "relaxed structure and formation energy", "method": {"name": "r²SCAN", "program": "dft", "known_error": "On magnetic metals in our tests, it missed measured formation enthalpies by 0.08 eV per atom and volumes by 2% on average. Its competing phases and elements may have used any of our builds. Put on one zero, their energies agreed within 0.13 meV per atom in nine of ten, but about one magnetic run in fifty ended in another state."}, "notes": ["A learned potential took the relaxation's first steps, and DFT finished it. No distortion of lower symmetry was looked for, except any that an order of spins or orbitals brings, so the crystal may be unstable against one.", "The hull is built from a list of measured and predicted phases of these elements, in the same method. Most of those were relaxed by a learned potential and then loosely by DFT, which in a few left the potential's cell as it was.", "In our tests the cohesive energies of 22 transition metals missed by 0.4 eV per atom on average, and a compound carries its elements' errors in proportion.", "The states at the Fermi level are averaged over about 0.1 eV.", "A label such as Zr1 counts that element's sites, in the structure's order.", "The formation energy is relative to ω-Zr (lower in r²SCAN than its usual form), bcc V and trigonal Se.", "Our list of phases has no other structure of this formula, so none was compared.", "Without a U, r²SCAN can turn an insulating sulfide or selenide with moments into a metal, as r²SCAN did GaV₄S₈ in our tests, though most such metals had no gap in HSE06 either.", "r²SCAN can give a metal moments that are too large, or that the real one lacks, and can choose the wrong order."], "structure": {"cell": {"a": 6.476, "c": 18.942}, "sites": [["Zr", "3a", 0, 0, 0], ["Zr", "6c", 0, 0, 0.3304], ["V", "3b", 0, 0, 0.5], ["Se", "18f", 0.0017, 0.3382, 0.2465]], "relaxed_in": "r²SCAN", "before_relaxation": {"source": "a guess, made by putting other elements into another crystal's structure, and relaxing or resizing it with learned potentials", "space_group": "R-3", "cell": {"a": 6.48, "c": 18.934}, "sites": [["Zr", "3a", 0, 0, 0], ["Zr", "6c", 0, 0, 0.3305], ["V", "3b", 0, 0, 0.5], ["Se", "18f", 0.0014, 0.3387, 0.2466]]}}, "values": {"formation_energy_eV_per_atom": -1.484, "energy_above_hull_meV_per_atom": 0, "cohesive_energy_eV_per_atom": 5.18, "band_gap_eV": 0.0, "states_at_fermi_level_per_eV_per_atom": 0.4, "unenhanced_sommerfeld_coefficient_mJ_per_K2_per_mol_of_atoms": 0.93, "density_g_per_cm3": 5.78, "volume_Å3_per_atom": 22.93, "magnetic_order": "antiferromagnetic", "kind_of_order_is_decided_in_this_method": true, "net_moment_μB_per_formula_unit": 0.0, "dimensions_of_bonding": 3, "is_polar": false, "nearest_neighbours_Å": {"V–Se": 2.62, "Zr–Se": 2.7}, "neighbours": {"Zr1": "6 Se at 2.71 Å [ZrSe₆ octahedron, angles 87 to 93°]", "Zr2": "6 Se (3 at 2.70 and 3 at 2.73 Å) and 1 V at 3.21 Å [ZrSe₆ octahedron, angles 85 to 93°]", "V": "6 Se at 2.62 Å and 2 Zr at 3.21 Å [VSe₆ octahedron]", "Se": "1 V at 2.62 Å and 3 Zr (1 at 2.70, 1 at 2.71 and 1 at 2.73 Å)"}, "shortest_distances_of_other_pairs_Å": {"Zr–Zr": 3.74}, "lowest_mixture_of_other_formulas": [{"formula": "Zr4VSe8", "space_group": "C2/m", "share_of_atoms": 0.65, "formation_energy_eV_per_atom": -1.509, "structure_is_by_analogy": true}, {"formula": "Zr2Se3", "space_group": "Cc", "share_of_atoms": 0.25, "formation_energy_eV_per_atom": -1.59, "structure_is_by_analogy": true}, {"formula": "VSe", "space_group": "P6_3/mmc", "share_of_atoms": 0.1, "formation_energy_eV_per_atom": -1.059, "structure_is_from": "the Materials Project"}], "energy_above_that_mixture_meV_per_atom": 0}, "notes_on_the_results": {"notes": ["Through its 6 Se, Zr1 shares edges with 6 Zr, and corners with 6 V. Through its 6 Se, Zr2 shares a face with 1 V, edges with 6 Zr, and corners with 3 V. Through its 6 Se, V shares faces with 2 Zr, and corners with 12 Zr.", "The relaxed crystal is itself among the listed phases, one built by analogy with a form of Ti₃VSe₆."]}, "run_times": {"relaxation_and_ground_state": ["The learned potential PET-OMat, first guess at the structure, which DFT may not use (10 atoms): 12 s on 4 vCPUs (AMD EPYC).", "r²SCAN single point, 3 runs (10 atoms): from 10 s (50 k-points, spin-polarised) to 13 s (98 k-points, spin-polarised, light settings) on 4 vCPUs (AMD EPYC), summing to 34 s.", "r²SCAN single point, 12 runs (spin-polarised): from 7 s (10 atoms, 98 k-points, light settings) to 44 s (20 atoms, 256 k-points) on 16 vCPUs (AMD EPYC), summing to 3.7 min.", "r²SCAN relaxation, 4 runs (spin-polarised): from 17 s (10 atoms, 200 k-points, 6 steps) to 99 s (20 atoms, 256 k-points, 6 steps) on 16 vCPUs (AMD EPYC), summing to 3.9 min.", "r²SCAN single point with band energies (20 atoms, 256 k-points, bands at 98 k-points, spin-polarised): 81 s on 16 vCPUs (AMD EPYC).", "Together these used 2.4 vCPU-hours."]}}